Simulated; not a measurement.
{"formula": "Hf6RuN", "space_group": "P-1", "property": "Bader charges", "method": {"name": "r²SCAN, with Bader's analysis of the density", "program": "our DFT code", "known_error": "In our tests on over 100 crystals, our DFT code's and VASP's mean charges of an element differed by 0.01 e in the median, and by about 0.3 e at most, in perchlorates, where our DFT code's match a calculation with all the electrons."}, "notes": ["Sites are numbered by element in the order of the structure's list, and are given only where an element's atoms differ by 0.05 e or more.", "A Bader charge is not an oxidation state: in a salt it's usually smaller, and in an alloy it also counts how the atoms share the space.", "Our own script averages the atoms' charges, and gives any maximum of the density on a bond between two like atoms of a non-metal or metalloid to those atoms.", "Electrons between the atoms, as in an electride, count as an atom's unless the density has a maximum there.", "The values leave out spin–orbit coupling."], "structure": {"cell": {"a": 5.004, "b": 5.671, "c": 5.788, "alpha": 97.03, "beta": 113.79, "gamma": 91.38}, "sites": [["Hf", "2i", 0.1102, 0.6366, 0.2394], ["Hf", "2i", 0.2598, 0.1712, 0.5159], ["Hf", "2i", 0.4379, 0.7106, 0.8418], ["Ru", "1a", 0, 0, 0], ["N", "1h", 0.5, 0.5, 0.5]], "relaxed_in": "r²SCAN", "starting_structure": "a calculated one from the Alexandria database"}, "values": {"mean_charges_e": {"Hf": 0.75, "Ru": -2.5, "N": -1.98}, "charges_of_unlike_sites_e": {"Hf1": 0.31, "Hf2": 0.86, "Hf3": 1.07}, "mean_basin_volumes_Å3": {"Hf": 18.2, "Ru": 28.2, "N": 11.5}}, "ground_state": {"method": "r²SCAN", "program": "our DFT code", "energy_above_hull_meV_per_atom": 94, "magnetic_order": "none"}, "run_times": {"this_property": ["Our DFT code, r²SCAN single point with Bader charges (8 atoms, 640 k-points): 49 s on 16 vCPUs (Intel Xeon)."]}}